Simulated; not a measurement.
{"formula": "InAl11O17", "space_group": "P6_3/mmc", "property": "infrared spectrum", "method": {"name": "r²SCAN, from the harmonic vibrations at Γ and the Born charges", "program": "dft", "known_error": "In our tests of r²SCAN on 200 measured infrared and Raman lines of 41 crystals, half of the frequencies were within 1.6% and nine in ten within 7%, soft ones worst, but no intensity was compared with a measurement."}, "notes": ["By symmetry, the optical modes are 10A1g + 13E1g + 15E2g, seen in Raman spectra alone; 12A2u + 15E1u, seen in infrared spectra alone; and 3A1u + 3A2g + 12B1g + 3B1u + 3B2g + 11B2u + 14E2u, seen in neither.", "Only a few kinds of bond are examined in naming a mode's motion, so it may also stretch others.", "The lines are at their harmonic, transverse frequencies. Stability away from Γ wasn't calculated. Intensities are areas, averaged over directions and for a mole of the formula as it's written. A relative one has the largest as 100, and is null where symmetry forbids the line. Brackets give the direction of the field that is absorbed. Only the main shares of the kinetic energy are given.", "The remaining notes are on the crystal's structure and ground state.", "The gap in r²SCAN is typically 20 to 30% too narrow, by our tests."], "caution": "Some of these results are doubtful; see the notes after them.", "structure": {"cell": {"a": 5.597, "c": 22.855}, "sites": [["In", "2c", "1/3", "2/3", 0.25], ["Al", "2a", 0, 0, 0], ["Al", "4f", "1/3", "2/3", 0.5247], ["Al", "4f", "1/3", "2/3", 0.6752], ["Al", "12k", 0.1673, 0.3346, 0.1053], ["O", "2d", "1/3", "2/3", 0.75], ["O", "4e", 0, 0, 0.1396], ["O", "4f", "1/3", "2/3", 0.0548], ["O", "12k", 0.157, 0.314, 0.5491], ["O", "12k", 0.4985, 0.997, 0.1436]], "relaxed_in": "r²SCAN", "starting_structure": "a calculated one from the Materials Project"}, "values": {"infrared_active_lines": 27, "strongest_line_cm-1": 600, "its_intensity_km_per_mol": 3259, "total_intensity_km_per_mol": 21909, "highest_polar_longitudinal_frequency_cm-1": 1043, "lines": [{"frequency_cm-1": 40, "symmetry": "E2g", "relative_intensity": null, "raman_active": true, "kinetic_energy": "In 99%"}, {"frequency_cm-1": 44, "symmetry": "E1u (⊥ c)", "relative_intensity": 2, "raman_active": false, "kinetic_energy": "In 82%"}, {"frequency_cm-1": 45, "symmetry": "E2u", "relative_intensity": null, "raman_active": false, "kinetic_energy": "Al 53%, O 47%"}, {"frequency_cm-1": 61, "symmetry": "A2u (∥ c)", "relative_intensity": 10, "raman_active": false, "kinetic_energy": "In 82%"}, {"frequency_cm-1": 93, "symmetry": "B1g", "relative_intensity": null, "raman_active": false, "kinetic_energy": "In 98%"}, {"frequency_cm-1": 102, "symmetry": "E2g", "relative_intensity": null, "raman_active": true, "kinetic_energy": "Al 50%, O 49%"}, {"frequency_cm-1": 114, "symmetry": "B2u", "relative_intensity": null, "raman_active": false, "kinetic_energy": "Al 51%, O 49%"}, {"frequency_cm-1": 119, "symmetry": "E1g", "relative_intensity": null, "raman_active": true, "kinetic_energy": "Al 55%, O 45%"}, {"frequency_cm-1": 174, "symmetry": "E1u (⊥ c)", "relative_intensity": 2, "raman_active": false, "kinetic_energy": "O 79%, Al 21%"}, {"frequency_cm-1": 186, "symmetry": "E2g", "relative_intensity": null, "raman_active": true, "kinetic_energy": "O 86%"}, {"frequency_cm-1": 196, "symmetry": "B1g", "relative_intensity": null, "raman_active": false, "kinetic_energy": "Al 55%, O 44%"}, {"frequency_cm-1": 214, "symmetry": "A2g", "relative_intensity": null, "raman_active": false, "kinetic_energy": "Al 63%, O 37%"}, {"frequency_cm-1": 214, "symmetry": "B2g", "relative_intensity": null, "raman_active": false, "kinetic_energy": "Al 63%, O 37%"}, {"frequency_cm-1": 216, "symmetry": "E2u", "relative_intensity": null, "raman_active": false, "kinetic_energy": "Al 55%, O 45%"}, {"frequency_cm-1": 222, "symmetry": "E1u (⊥ c)", "relative_intensity": 6, "raman_active": false, "kinetic_energy": "O 58%, Al 42%"}, {"frequency_cm-1": 226, "symmetry": "B1u", "relative_intensity": null, "raman_active": false, "kinetic_energy": "Al 73%, O 27%"}, {"frequency_cm-1": 226, "symmetry": "A1u", "relative_intensity": null, "raman_active": false, "kinetic_energy": "Al 73%, O 27%"}, {"frequency_cm-1": 256, "symmetry": "A1g", "relative_intensity": null, "raman_active": true, "kinetic_energy": "Al 53%, O 47%"}, {"frequency_cm-1": 268, "symmetry": "E2u", "relative_intensity": null, "raman_active": false, "kinetic_energy": "Al 72%, O 28%"}, {"frequency_cm-1": 270, "symmetry": "E1u (⊥ c)", "relative_intensity": 3, "raman_active": false, "kinetic_energy": "Al 69%, O 31%"}, {"frequency_cm-1": 272, "symmetry": "E2g", "relative_intensity": null, "raman_active": true, "kinetic_energy": "O 52%, Al 48%"}, {"frequency_cm-1": 272, "symmetry": "E1g", "relative_intensity": null, "raman_active": true, "kinetic_energy": "Al 52%, O 48%"}, {"frequency_cm-1": 300, "symmetry": "E2g", "relative_intensity": null, "raman_active": true, "kinetic_energy": "O 61%, Al 39%"}, {"frequency_cm-1": 303, "symmetry": "E1g", "relative_intensity": null, "raman_active": true, "kinetic_energy": "O 57%, Al 43%"}, {"frequency_cm-1": 303, "symmetry": "E2u", "relative_intensity": null, "raman_active": false, "kinetic_energy": "Al 59%, O 41%"}, {"frequency_cm-1": 306, "symmetry": "E1u (⊥ c)", "relative_intensity": 23, "raman_active": false, "kinetic_energy": "Al 53%, O 47%"}, {"frequency_cm-1": 310, "symmetry": "A2u (∥ c)", "relative_intensity": 0, "raman_active": false, "kinetic_energy": "Al 59%, O 41%"}, {"frequency_cm-1": 311, "symmetry": "A2g", "relative_intensity": null, "raman_active": false, "kinetic_energy": "O 86%"}, {"frequency_cm-1": 311, "symmetry": "B2g", "relative_intensity": null, "raman_active": false, "kinetic_energy": "O 86%"}, {"frequency_cm-1": 315, "symmetry": "E1g", "relative_intensity": null, "raman_active": true, "kinetic_energy": "Al 54%, O 46%"}, {"frequency_cm-1": 318, "symmetry": "B1g", "relative_intensity": null, "raman_active": false, "kinetic_energy": "Al 60%, O 40%"}, {"frequency_cm-1": 320, "symmetry": "A1g", "relative_intensity": null, "raman_active": true, "kinetic_energy": "Al 54%, O 46%"}, {"frequency_cm-1": 325, "symmetry": "E2g", "relative_intensity": null, "raman_active": true, "kinetic_energy": "Al 58%, O 42%"}, {"frequency_cm-1": 334, "symmetry": "E1g", "relative_intensity": null, "raman_active": true, "kinetic_energy": "O 54%, Al 46%"}, {"frequency_cm-1": 334, "symmetry": "E2g", "relative_intensity": null, "raman_active": true, "kinetic_energy": "O 60%, Al 40%"}, {"frequency_cm-1": 336, "symmetry": "A2u (∥ c)", "relative_intensity": 17, "raman_active": false, "kinetic_energy": "Al 57%, O 42%"}, {"frequency_cm-1": 345, "symmetry": "B2u", "relative_intensity": null, "raman_active": false, "kinetic_energy": "Al 63%, O 37%"}, {"frequency_cm-1": 350, "symmetry": "E2u", "relative_intensity": null, "raman_active": false, "kinetic_energy": "O 50%, Al 50%"}, {"frequency_cm-1": 352, "symmetry": "B1g", "relative_intensity": null, "raman_active": false, "kinetic_energy": "Al 59%, O 40%"}, {"frequency_cm-1": 352, "symmetry": "E1u (⊥ c)", "relative_intensity": 30, "raman_active": false, "kinetic_energy": "Al 51%, O 48%"}, {"frequency_cm-1": 359, "symmetry": "E1g", "relative_intensity": null, "raman_active": true, "kinetic_energy": "O 66%, Al 34%"}, {"frequency_cm-1": 359, "symmetry": "E2g", "relative_intensity": null, "raman_active": true, "kinetic_energy": "O 64%, Al 36%"}, {"frequency_cm-1": 371, "symmetry": "E1u (⊥ c)", "relative_intensity": 54, "raman_active": false, "kinetic_energy": "O 72%, Al 28%"}, {"frequency_cm-1": 371, "symmetry": "E2u", "relative_intensity": null, "raman_active": false, "kinetic_energy": "O 72%, Al 28%"}, {"frequency_cm-1": 377, "symmetry": "B1u", "relative_intensity": null, "raman_active": false, "kinetic_energy": "O 97%"}, {"frequency_cm-1": 377, "symmetry": "A1u", "relative_intensity": null, "raman_active": false, "kinetic_energy": "O 97%"}, {"frequency_cm-1": 418, "symmetry": "A1g", "relative_intensity": null, "raman_active": true, "kinetic_energy": "O 70%, Al 30%"}, {"frequency_cm-1": 430, "symmetry": "B2u", "relative_intensity": null, "raman_active": false, "kinetic_energy": "O 62%, Al 38%"}, {"frequency_cm-1": 433, "symmetry": "A2u (∥ c)", "relative_intensity": 32, "raman_active": false, "kinetic_energy": "O 52%, Al 48%"}, {"frequency_cm-1": 435, "symmetry": "B1g", "relative_intensity": null, "raman_active": false, "kinetic_energy": "O 74%, Al 26%"}, {"frequency_cm-1": 454, "symmetry": "E1u (⊥ c)", "relative_intensity": 7, "raman_active": false, "kinetic_energy": "O 59%, Al 41%"}, {"frequency_cm-1": 455, "symmetry": "E2u", "relative_intensity": null, "raman_active": false, "kinetic_energy": "O 59%, Al 41%"}, {"frequency_cm-1": 460, "symmetry": "A2u (∥ c)", "relative_intensity": 0, "raman_active": false, "kinetic_energy": "O 62%, Al 38%"}, {"frequency_cm-1": 460, "symmetry": "B2u", "relative_intensity": null, "raman_active": false, "kinetic_energy": "O 62%, Al 38%"}, {"frequency_cm-1": 469, "symmetry": "E2g", "relative_intensity": null, "raman_active": true, "kinetic_energy": "O 84%, Al 16%"}, {"frequency_cm-1": 469, "symmetry": "E1g", "relative_intensity": null, "raman_active": true, "kinetic_energy": "O 84%, Al 16%"}, {"frequency_cm-1": 508, "symmetry": "E2u", "relative_intensity": null, "raman_active": false, "kinetic_energy": "O 50%, Al 50%", "motion": "stretches Al–O"}, {"frequency_cm-1": 508, "symmetry": "E1u (⊥ c)", "relative_intensity": 2, "raman_active": false, "kinetic_energy": "O 51%, Al 49%", "motion": "stretches Al–O"}, {"frequency_cm-1": 521, "symmetry": "A2u (∥ c)", "relative_intensity": 44, "raman_active": false, "kinetic_energy": "O 52%, Al 48%", "motion": "stretches Al–O"}, {"frequency_cm-1": 542, "symmetry": "E2g", "relative_intensity": null, "raman_active": true, "kinetic_energy": "O 52%, Al 48%"}, {"frequency_cm-1": 544, "symmetry": "E1g", "relative_intensity": null, "raman_active": true, "kinetic_energy": "O 53%, Al 47%"}, {"frequency_cm-1": 555, "symmetry": "A1g", "relative_intensity": null, "raman_active": true, "kinetic_energy": "O 62%, Al 38%"}, {"frequency_cm-1": 556, "symmetry": "B2u", "relative_intensity": null, "raman_active": false, "kinetic_energy": "O 71%, Al 29%"}, {"frequency_cm-1": 559, "symmetry": "E1u (⊥ c)", "relative_intensity": 11, "raman_active": false, "kinetic_energy": "O 84%, Al 16%"}, {"frequency_cm-1": 559, "symmetry": "E2u", "relative_intensity": null, "raman_active": false, "kinetic_energy": "O 85%, Al 15%"}, {"frequency_cm-1": 571, "symmetry": "B1g", "relative_intensity": null, "raman_active": false, "kinetic_energy": "O 57%, Al 43%", "motion": "stretches Al–O"}, {"frequency_cm-1": 582, "symmetry": "A2g", "relative_intensity": null, "raman_active": false, "kinetic_energy": "O 76%, Al 24%", "motion": "stretches Al–O"}, {"frequency_cm-1": 583, "symmetry": "B2g", "relative_intensity": null, "raman_active": false, "kinetic_energy": "O 76%, Al 24%", "motion": "stretches Al–O"}, {"frequency_cm-1": 583, "symmetry": "B1u", "relative_intensity": null, "raman_active": false, "kinetic_energy": "O 77%, Al 23%", "motion": "stretches Al–O"}, {"frequency_cm-1": 583, "symmetry": "A1u", "relative_intensity": null, "raman_active": false, "kinetic_energy": "O 77%, Al 23%", "motion": "stretches Al–O"}, {"frequency_cm-1": 598, "symmetry": "A1g", "relative_intensity": null, "raman_active": true, "kinetic_energy": "Al 57%, O 43%"}, {"frequency_cm-1": 600, "symmetry": "E1u (⊥ c)", "relative_intensity": 100, "raman_active": false, "kinetic_energy": "Al 53%, O 47%", "motion": "stretches Al–O"}, {"frequency_cm-1": 602, "symmetry": "E2u", "relative_intensity": null, "raman_active": false, "kinetic_energy": "Al 52%, O 48%", "motion": "stretches Al–O"}, {"frequency_cm-1": 608, "symmetry": "B2u", "relative_intensity": null, "raman_active": false, "kinetic_energy": "Al 80%, O 20%"}, {"frequency_cm-1": 609, "symmetry": "E2g", "relative_intensity": null, "raman_active": true, "kinetic_energy": "O 65%, Al 35%", "motion": "stretches Al–O"}, {"frequency_cm-1": 609, "symmetry": "E1g", "relative_intensity": null, "raman_active": true, "kinetic_energy": "O 65%, Al 35%", "motion": "stretches Al–O"}, {"frequency_cm-1": 623, "symmetry": "B1g", "relative_intensity": null, "raman_active": false, "kinetic_energy": "O 91%"}, {"frequency_cm-1": 626, "symmetry": "E1g", "relative_intensity": null, "raman_active": true, "kinetic_energy": "Al 54%, O 46%", "motion": "stretches Al–O"}, {"frequency_cm-1": 627, "symmetry": "E2g", "relative_intensity": null, "raman_active": true, "kinetic_energy": "Al 53%, O 47%", "motion": "stretches Al–O"}, {"frequency_cm-1": 631, "symmetry": "E1u (⊥ c)", "relative_intensity": 100, "raman_active": false, "kinetic_energy": "Al 68%, O 32%", "motion": "stretches Al–O"}, {"frequency_cm-1": 631, "symmetry": "E2u", "relative_intensity": null, "raman_active": false, "kinetic_energy": "Al 70%, O 30%", "motion": "stretches Al–O"}, {"frequency_cm-1": 636, "symmetry": "A1g", "relative_intensity": null, "raman_active": true, "kinetic_energy": "O 63%, Al 37%", "motion": "stretches Al–O"}, {"frequency_cm-1": 657, "symmetry": "A2u (∥ c)", "relative_intensity": 32, "raman_active": false, "kinetic_energy": "O 60%, Al 40%", "motion": "stretches Al–O"}, {"frequency_cm-1": 666, "symmetry": "E2g", "relative_intensity": null, "raman_active": true, "kinetic_energy": "O 71%, Al 29%", "motion": "stretches Al–O"}, {"frequency_cm-1": 666, "symmetry": "E1g", "relative_intensity": null, "raman_active": true, "kinetic_energy": "O 70%, Al 30%", "motion": "stretches Al–O"}, {"frequency_cm-1": 674, "symmetry": "B2u", "relative_intensity": null, "raman_active": false, "kinetic_energy": "O 51%, Al 49%", "motion": "stretches Al–O"}, {"frequency_cm-1": 675, "symmetry": "E2u", "relative_intensity": null, "raman_active": false, "kinetic_energy": "O 79%, Al 21%", "motion": "stretches Al–O"}, {"frequency_cm-1": 675, "symmetry": "E1u (⊥ c)", "relative_intensity": 58, "raman_active": false, "kinetic_energy": "O 79%, Al 21%", "motion": "stretches Al–O"}, {"frequency_cm-1": 699, "symmetry": "B1g", "relative_intensity": null, "raman_active": false, "kinetic_energy": "Al 66%, O 34%", "motion": "stretches Al–O"}, {"frequency_cm-1": 703, "symmetry": "A1g", "relative_intensity": null, "raman_active": true, "kinetic_energy": "Al 66%, O 34%", "motion": "stretches Al–O"}, {"frequency_cm-1": 709, "symmetry": "A2u (∥ c)", "relative_intensity": 24, "raman_active": false, "kinetic_energy": "Al 54%, O 46%", "motion": "stretches Al–O"}, {"frequency_cm-1": 716, "symmetry": "B2u", "relative_intensity": null, "raman_active": false, "kinetic_energy": "Al 84%, O 16%", "motion": "stretches Al–O"}, {"frequency_cm-1": 719, "symmetry": "E1g", "relative_intensity": null, "raman_active": true, "kinetic_energy": "O 82%, Al 18%", "motion": "stretches Al–O"}, {"frequency_cm-1": 719, "symmetry": "E2g", "relative_intensity": null, "raman_active": true, "kinetic_energy": "O 82%, Al 18%", "motion": "stretches Al–O"}, {"frequency_cm-1": 719, "symmetry": "E2u", "relative_intensity": null, "raman_active": false, "kinetic_energy": "O 82%, Al 18%", "motion": "stretches Al–O"}, {"frequency_cm-1": 720, "symmetry": "E1u (⊥ c)", "relative_intensity": 17, "raman_active": false, "kinetic_energy": "O 82%, Al 18%", "motion": "stretches Al–O"}, {"frequency_cm-1": 724, "symmetry": "A2u (∥ c)", "relative_intensity": 52, "raman_active": false, "kinetic_energy": "Al 63%, O 37%", "motion": "stretches Al–O"}, {"frequency_cm-1": 754, "symmetry": "E1g", "relative_intensity": null, "raman_active": true, "kinetic_energy": "O 84%, Al 16%", "motion": "stretches Al–O"}, {"frequency_cm-1": 755, "symmetry": "E2g", "relative_intensity": null, "raman_active": true, "kinetic_energy": "O 84%, Al 16%", "motion": "stretches Al–O"}, {"frequency_cm-1": 756, "symmetry": "E2u", "relative_intensity": null, "raman_active": false, "kinetic_energy": "O 83%, Al 17%", "motion": "stretches Al–O"}, {"frequency_cm-1": 756, "symmetry": "E1u (⊥ c)", "relative_intensity": 34, "raman_active": false, "kinetic_energy": "O 83%, Al 17%", "motion": "stretches Al–O"}, {"frequency_cm-1": 764, "symmetry": "B1g", "relative_intensity": null, "raman_active": false, "kinetic_energy": "O 79%, Al 21%", "motion": "stretches Al–O"}, {"frequency_cm-1": 765, "symmetry": "A1g", "relative_intensity": null, "raman_active": true, "kinetic_energy": "O 76%, Al 24%", "motion": "stretches Al–O"}, {"frequency_cm-1": 767, "symmetry": "B2u", "relative_intensity": null, "raman_active": false, "kinetic_energy": "O 96%", "motion": "stretches Al–O"}, {"frequency_cm-1": 769, "symmetry": "A2u (∥ c)", "relative_intensity": 4, "raman_active": false, "kinetic_energy": "O 95%", "motion": "stretches Al–O"}, {"frequency_cm-1": 792, "symmetry": "B1g", "relative_intensity": null, "raman_active": false, "kinetic_energy": "O 87%", "motion": "stretches Al–O"}, {"frequency_cm-1": 793, "symmetry": "A1g", "relative_intensity": null, "raman_active": true, "kinetic_energy": "O 85%", "motion": "stretches Al–O"}, {"frequency_cm-1": 851, "symmetry": "A2u (∥ c)", "relative_intensity": 0, "raman_active": false, "kinetic_energy": "O 85%", "motion": "stretches Al–O"}, {"frequency_cm-1": 857, "symmetry": "B2u", "relative_intensity": null, "raman_active": false, "kinetic_energy": "O 67%, Al 33%", "motion": "stretches Al–O"}, {"frequency_cm-1": 867, "symmetry": "B1g", "relative_intensity": null, "raman_active": false, "kinetic_energy": "O 79%, Al 21%", "motion": "stretches Al–O"}, {"frequency_cm-1": 887, "symmetry": "A1g", "relative_intensity": null, "raman_active": true, "kinetic_energy": "O 72%, Al 28%", "motion": "stretches Al–O"}, {"frequency_cm-1": 888, "symmetry": "B2u", "relative_intensity": null, "raman_active": false, "kinetic_energy": "O 67%, Al 33%", "motion": "stretches Al–O"}, {"frequency_cm-1": 1028, "symmetry": "A2u (∥ c)", "relative_intensity": 9, "raman_active": false, "kinetic_energy": "O 76%, Al 24%", "motion": "stretches Al–O"}, {"frequency_cm-1": 1043, "symmetry": "B1g", "relative_intensity": null, "raman_active": false, "kinetic_energy": "O 75%, Al 25%", "motion": "stretches Al–O"}]}, "ground_state": {"method": "r²SCAN", "program": "dft", "energy_above_hull_meV_per_atom": 38, "magnetic_order": "none"}, "notes_on_the_results": {"notes": ["The second strongest line, at 631 cm⁻¹, is 100% as strong as the strongest, so a small error could make them change places.", "The Born charges, as means over directions and each element's atoms, are 1.96 for In, 2.85 for Al and −1.96 for O. A line's dipole needn't follow from the mean Born charges, since their principal values run from 1.44 to 3.01 for In and from −2.49 to −1.46 for O."]}, "run_times": {"this_property": ["r²SCAN DFPT Γ-point phonons, permittivity and Born charges with their ground state (58 atoms, 16 k-points, further k-points of its own for the field's response): 2.4 min on 16 vCPUs (AMD EPYC)."]}}